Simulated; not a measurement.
{"formula": "HfTi2Pd9", "space_group": "P4/mmm", "property": "plasma frequency and Fermi velocity", "method": {"name": "r²SCAN", "program": "The DFT code and BoltzTraP2 26.3.1", "known_error": "In our tests on 28 metals, its plasma frequencies missed the measured ones by 13% in the median and were mostly too high, most of all in the magnets Fe and FeSn, at 1.7 and 2.6 times the measured."}, "notes": ["BoltzTraP2 interpolated the bands from 728 irreducible k-points. The sums over the Fermi surface are at 300 K, without spin–orbit coupling. The plasma frequency is Drude's, unscreened. All electrons are taken to have one mean free path λ, which isn't calculated. Correlations that make electrons heavier are left out.", "These are the figures of the magnetic order that is given, and can change much with that order."], "caution": "The crystal's structure or ground state is in some doubt; see the notes after the results.", "values": {"plasma_frequency_eV": 2.06, "rms_fermi_velocity_1e5_m_per_s": 2.9, "resistivity_times_mean_free_path_1e-16_ohm_m2": 43.7, "lowest_plasma_frequency_eV": 1.48, "highest_plasma_frequency_eV": 2.3, "resistivity_times_mean_free_path_along_best_axis_1e-16_ohm_m2": 36.7, "resistivity_times_mean_free_path_along_worst_axis_1e-16_ohm_m2": 71.0, "spin_polarisation_of_current_percent": 13}, "structure": {"cell": {"a": 3.926, "c": 11.755}, "sites": [["Hf", "1a", 0, 0, 0], ["Ti", "2g", 0, 0, 0.3366], ["Pd", "1c", 0.5, 0.5, 0], ["Pd", "2e", 0, 0.5, 0.5], ["Pd", "2h", 0.5, 0.5, 0.3357], ["Pd", "4i", 0, 0.5, 0.1715]], "relaxed_in": "r²SCAN", "starting_structure": "a calculated one from the Alexandria database"}, "ground_state": {"method": "r²SCAN", "program": "dft", "energy_above_hull_meV_per_atom": 12, "magnetic_order": "ferromagnetic", "kind_of_order_is_decided_in_this_method": false}, "notes_on_the_results": {"notes": ["The plasma frequency is 2.30 eV in the ab plane and 1.48 along c, with a root mean square of 2.06.", "The resistivity times λ is 36.7 × 10⁻¹⁶ Ω m² in the ab plane and 71.0 along c, with a harmonic mean of 43.7.", "The mean plasma frequency is 1.55 eV for the majority spin and 1.36 eV for the minority spin, which add in squares. In these sums the two spins have 0.22 and 0.07 states per eV and atom, with root-mean-square velocities of 2.52 and 3.79 × 10⁵ m/s. With one relaxation time, the current's spin polarisation is 13%, in favour of the majority spin.", "The remaining notes are on the crystal's structure and ground state.", "The magnetic order is undecided, since no order with opposed spins was tried. DFT often gives a metal weak moments that the real one lacks, so this one's may not be real."]}, "run_times": {"this_property": ["r²SCAN single point with band energies, 8 runs (12 atoms, 486 k-points, spin-polarised): from 29 s (bands at 56 k-points) to 71 s (bands at 364 k-points) on 16 vCPUs, summing to 5.9 min.", "BoltzTraP2, band interpolation and Boltzmann transport, 4 runs (12 atoms, 17 bands): from 19 s (56 irreducible k-points) to 30 s (300 irreducible k-points) on 4 vCPUs (Intel Xeon), summing to 93 s.", "Together these used 1.7 vCPU-hours."]}}